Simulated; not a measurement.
{"formula": "Gd1.833Y1.167GaO6", "space_group": "Cmc2_1", "property": "random alloy", "of": {"alloy": "(Gd1-xYx)3GaO6", "x": 0.389}, "method": {"name": "r²SCAN on a special quasirandom cell of 60 atoms, at 0 K and without the entropy of mixing; the gap is HSE06's without spin–orbit coupling, from that cell's highest filled level to its lowest empty one", "program": "The DFT code, and icet 4.0 for the arrangement", "known_error": "In our tests on crystals other than halides to which it gave 4 to 6 eV, HSE06 missed 14 measured band gaps by 0.4 eV on average, nearly always too narrow, and 28 edges of absorption by as much, either way."}, "notes": ["The gap is that of one small arrangement, whose outermost levels may lie on a few atoms, so it can differ in a larger cell.", "r²SCAN can choose the wrong magnetic order for an end member, or give one to a crystal that really has none.", "The distances are means over each shared site's 7 nearest atoms.", "Y is spread evenly over 2 kinds of site, though real atoms may prefer one."], "structure": {"cell": {"a": 8.928, "b": 11.2, "c": 5.449}, "sites": [[{"Gd": 0.611, "Y": 0.389}, "4a", 0, 0.103, 0], [{"Gd": 0.611, "Y": 0.389}, "8b", 0.1931, 0.3944, 0.0456], ["Ga", "4a", 0, 0.3074, 0.5779], ["O", "4a", 0, 0.285, 0.244], ["O", "4a", 0, 0.4597, 0.7177], ["O", "8b", 0.1569, 0.2372, 0.7525], ["O", "8b", 0.1603, 0.0156, 0.2741]], "relaxed_in": "r²SCAN", "starting_structure": "one between the relaxed Gd3GaO6 and Y3GaO6, both begun in the structure of Gd3GaO6, which is a measured one from the Crystallography Open Database"}, "values": {"band_gap_eV": 5.33, "mixing_energy_meV_per_atom": 1.2, "interaction_parameter_eV_per_shared_site": 0.017, "formation_energy_eV_per_atom": -3.387, "net_spin_moment_μB_per_atom": null, "mean_sizes_of_spin_moments_in_atomic_spheres_μB": {"Gd": 6.84}, "density_g_per_cm3": 6.8, "volume_Å3_per_atom": 13.62, "volume_above_vegards_law_percent": 0.0, "mean_nearest_neighbour_distances_Å": {"Gd–O": 2.39, "Y–O": 2.36}}, "ground_state": {"method": "r²SCAN", "program": "dft", "energy_above_hull_meV_per_atom": 1}, "notes_on_the_results": {"notes": ["The cell's spins were started in the antiferromagnetic order that was found for Gd3GaO6. No other start was tried, so a lower state may exist, and a real alloy's spins may be disordered. The mixing energy is taken from each end member's own lowest state, which for Y3GaO6 has no moments.", "The cell's net moment of 0.12 μB per atom doesn't count as a value, since it depends on how this one arrangement shares the atoms between the two directions of spin.", "The structure is the supercell's average, in Gd3GaO6's symmetry, and the atoms lie up to 0.05 Å from its sites. A learned potential took the relaxation's first steps, and DFT finished it.", "The formation energy is relative to ferromagnetic hcp Gd, hcp Y (ferromagnetic in r²SCAN, unlike the real metal; the moments lower that metal by about 40 meV per Y atom), α-Ga and O₂ molecules."]}, "run_times": {"this_property": ["r²SCAN single point, 4 runs (20 atoms, spin-polarised): from 27 s (48 k-points, light settings) to 72 s (175 k-points) on 4 vCPUs, summing to 2.8 min.", "r²SCAN single point, 18 runs (spin-polarised): from 11 s (20 atoms, 48 k-points, light settings) to 34 s (20 atoms, 175 k-points) on 16 vCPUs (AMD EPYC), summing to 4.9 min.", "r²SCAN single point (20 atoms, 175 k-points, spin-polarised): 4 s on one H100 GPU.", "r²SCAN relaxation (20 atoms, 48 k-points, spin-polarised, 5 steps): 53 s on 4 vCPUs (Intel Xeon 6975P-C).", "r²SCAN single point with band energies (20 atoms, 175 k-points, bands at 78 k-points, spin-polarised): 5 s on one H100 GPU.", "r²SCAN single point with band energies (20 atoms, 175 k-points, bands at 10 k-points, spin-polarised): 52 s on 16 vCPUs (AMD EPYC).", "The learned potential PET-MAD, first guess at the structure, which DFT may not use (20 atoms): 13 s on 4 vCPUs (AMD EPYC).", "r²SCAN single point, 2 runs (20 atoms): 26 s (48 k-points, spin-polarised) and 29 s (180 k-points) on 4 vCPUs (AMD EPYC).", "r²SCAN single point (60 atoms, 60 k-points, spin-polarised): 2.8 min on 16 vCPUs (AMD EPYC).", "r²SCAN relaxation, 2 runs (5 steps): 11 s (20 atoms, 48 k-points) and 1.8 min (60 atoms, 18 k-points, spin-polarised) on 16 vCPUs (AMD EPYC).", "r²SCAN single point with band energies, 3 runs: from 12 s (20 atoms, 48 k-points, bands at 67 k-points) to 5.2 min (60 atoms, 60 k-points, bands at 64 k-points, spin-polarised) on 16 vCPUs (AMD EPYC), summing to 9.4 min.", "r²SCAN single point with band energies (20 atoms, 48 k-points, bands at 16 k-points): 17 s on 4 vCPUs (AMD EPYC).", "The learned potential PET-OMat, relaxations of the shaken end members, with the choice of their supercell (60 atoms): 38 s on 4 vCPUs (AMD EPYC).", "icet and the learned potential PET-OMat, search for a special quasirandom structure, and its relaxation to start DFT from (60 atoms): 36 s on 4 vCPUs (AMD EPYC).", "HSE06 single point with band energies (60 atoms, 8 k-points, bands at 1 k-point, spin-polarised): 1.9 min on 32 vCPUs (AMD EPYC).", "Together these used 6.7 vCPU-hours and 8 s of an H100.", "Its runs, timed or not, include those on its pure end members."]}}